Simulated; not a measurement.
{"formula": "Tl3UGe2Se6", "space_group": "C2/m", "property": "band gap", "method": {"name": "HSE06, without phonons or spin–orbit coupling", "program": "dft", "known_error": "We have no test on such magnets, and in our tests on four magnetic dioxides of actinides HSE06 missed the measured gap by 0.3 eV on average."}, "notes": ["Whether the gap is direct is judged in the zone of the magnetic cell, which is twice as large as the crystal's primitive cell and folds its bands.", "Spin–orbit coupling, which is left out, splits a partly filled f shell, and may change this gap markedly.", "The remaining notes are on the crystal's structure and ground state.", "A partly filled 5f shell has several states in r²SCAN, and a calculation can end in one that is up to 0.1 eV per atom above the lowest, with another gap and another ranking of the magnetic orders.", "The ground state's moments on uranium are the spins alone, without the orbital moments that spin–orbit coupling brings. The real moments on uranium, and their order, may be quite different, or they may vanish.", "r²SCAN puts the filled 5f levels of uranium too high and the empty ones too low, so the real gap may be much wider than r²SCAN's.", "r²SCAN+rVV10 can choose the wrong magnetic order, or give one to a crystal that really has none."], "values": {"band_gap_eV": 1.51, "gap_type": "indirect", "least_direct_gap_eV": 1.58, "band_gap_with_spin_orbit_eV": null}, "structure": {"cell": {"a": 7.117, "b": 12.301, "c": 7.85, "beta": 107.43}, "sites": [["Tl", "2a", 0, 0, 0], ["Tl", "4g", 0, 0.3309, 0], ["U", "2d", 0, 0.5, 0.5], ["Ge", "4h", 0, 0.1675, 0.5], ["Se", "4i", 0.2429, 0, 0.7033], ["Se", "8j", 0.2284, 0.3367, 0.6981]], "relaxed_in": "r²SCAN+rVV10", "starting_structure": "a calculated one from the Alexandria database"}, "ground_state": {"method": "r²SCAN+rVV10", "program": "dft", "energy_above_hull_meV_per_atom": 29, "band_gap_eV": 1.01, "band_gap_with_spin_orbit_eV": 0.94, "magnetic_order": "antiferromagnetic"}, "notes_on_the_results": {"notes": ["HSE06 with spin–orbit coupling isn't set up here for magnets. The change that the coupling makes in r²SCAN+rVV10 would leave a gap of 1.44 eV, but what it does to this partly filled shell there needn't hold in HSE06."]}, "run_times": {"this_property": ["HSE06 single point with band energies, 2 runs (24 atoms, 12 k-points, bands at 7 k-points, spin-polarised): 25 to 26 min each on 32 vCPUs (Intel Xeon).", "PBEsol+U single point, 2 runs (24 atoms, 4 k-points, spin-polarised): 30 s to 4.4 min each on 4 vCPUs (Intel Xeon).", "PBEsol+U search for the lowest filling of the orbitals (24 atoms, 4 k-points, spin-polarised, light settings): 7.7 min on 4 vCPUs (Intel Xeon).", "Together these used 28 vCPU-hours."]}}